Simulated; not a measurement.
{"series": "Permittivity and gap: a (hkl) superlattice of perovskite SrTiO₃ and BaTiO₃, with 1 and 1 planes of cations in turn, stress-free", "what_changes": "the layers' plane", "about": "These values are gathered from the members' own records, and the series may have further members that aren't given here. A pair of members is compared in the methods that have both. The methods disagree on it if two put it in opposite orders, each by more than any stated margin, and it's otherwise too close to tell if one is within that margin. Signs are counted likewise. A percentage is null where the mean size is within the margin. Agreement between methods doesn't show that they're right.", "quantities": [{"quantity": "1000 over the static permittivity normal to the layers", "methods_and_checks": ["DFT in VASP at 0 K, in small ordered cells, from structures that the learned potential PET-MAD proposed. Each functional has its own relaxations. A ferroelectric cell's permittivity is that of one frozen domain. So a dopant or strain that makes it more polar can lower it here, and yet raise it at room temperature, by bringing the Curie point nearer. No such permittivity has a check against measurements. Of the checks against measurements that bear on such cells, r²SCAN+rVV10 passed 2 and missed 2, as the members' records say. None was of a superlattice. Undoped SrTiO₃ is slightly ferroelectric here in r²SCAN+rVV10 and PBEsol, but not in the LDA, so a change that undoes this can raise its permittivity. The real crystal isn't polar even when cold, because of its ions' quantum motion, which is left out here."], "members": [{"member": "(001)", "note": "By formal charges, its ions' shifts give a polarisation in µC/cm² of 18.1 in r²SCAN+rVV10, 18.8 in PBEsol and 12.7 in the LDA. Its own record lists a doubt.", "r²SCAN+rVV10": 9.8, "PBEsol": 7.7, "LDA": 3.6}, {"member": "(110)", "note": "By formal charges, its ions' shifts give a polarisation in µC/cm² of 18.2 in r²SCAN+rVV10, 19 in PBEsol and 12.9 in the LDA. Its own record lists a doubt.", "r²SCAN+rVV10": 15.9, "PBEsol": 15.1, "LDA": 8.2}, {"member": "(111)", "note": "By formal charges, its ions' shifts give a polarisation in µC/cm² of 18.4 in r²SCAN+rVV10, 19.3 in PBEsol and 12.9 in the LDA. Its own record lists a doubt.", "r²SCAN+rVV10": 16.5, "PBEsol": 15.8, "LDA": 7.1}], "agreement": {"margin": 0.3, "all methods": {"on_each_member's_sign": {"agree": 3, "disagree": 0}, "on_each_pair's_order": {"agree": 2, "disagree": 1}}, "PBEsol against r²SCAN+rVV10": {"on_each_member's_sign": {"agree": 3, "disagree": 0}, "on_each_pair's_order": {"agree": 3, "disagree": 0}, "mean_difference": -1.2, "mean_absolute_difference_as_percent_of_the_mean_size": 8.5, "mean_absolute_difference_in_changes_between_members_as_percent_of_their_mean_size": 20.9}, "LDA against r²SCAN+rVV10": {"on_each_member's_sign": {"agree": 3, "disagree": 0}, "on_each_pair's_order": {"agree": 2, "disagree": 1}, "mean_difference": -7.77, "mean_absolute_difference_as_percent_of_the_mean_size": 55.2, "mean_absolute_difference_in_changes_between_members_as_percent_of_their_mean_size": 47.8}}}, {"quantity": "1000 over the mean static permittivity", "methods_and_checks": ["DFT in VASP at 0 K, in small ordered cells, from structures that the learned potential PET-MAD proposed. Each functional has its own relaxations. A ferroelectric cell's permittivity is that of one frozen domain. So a dopant or strain that makes it more polar can lower it here, and yet raise it at room temperature, by bringing the Curie point nearer. No such permittivity has a check against measurements. Of the checks against measurements that bear on such cells, r²SCAN+rVV10 passed 2 and missed 2, as the members' records say. None was of a superlattice. Undoped SrTiO₃ is slightly ferroelectric here in r²SCAN+rVV10 and PBEsol, but not in the LDA, so a change that undoes this can raise its permittivity. The real crystal isn't polar even when cold, because of its ions' quantum motion, which is left out here."], "members": [{"member": "(001)", "note": "By formal charges, its ions' shifts give a polarisation in µC/cm² of 18.1 in r²SCAN+rVV10, 18.8 in PBEsol and 12.7 in the LDA. Its own record lists a doubt.", "r²SCAN+rVV10": 9.4, "PBEsol": 8.9, "LDA": 4.4}, {"member": "(110)", "note": "By formal charges, its ions' shifts give a polarisation in µC/cm² of 18.2 in r²SCAN+rVV10, 19 in PBEsol and 12.9 in the LDA. Its own record lists a doubt.", "r²SCAN+rVV10": 6.3, "PBEsol": 6.7, "LDA": 3.0}, {"member": "(111)", "note": "By formal charges, its ions' shifts give a polarisation in µC/cm² of 18.4 in r²SCAN+rVV10, 19.3 in PBEsol and 12.9 in the LDA. Its own record lists a doubt.", "r²SCAN+rVV10": 9.2, "PBEsol": 9.0, "LDA": 4.0}], "agreement": {"margin": 0.3, "all methods": {"on_each_member's_sign": {"agree": 3, "disagree": 0}, "on_each_pair's_order": {"agree": 2, "disagree": 0, "too_close_to_tell": 1}}, "PBEsol against r²SCAN+rVV10": {"on_each_member's_sign": {"agree": 3, "disagree": 0}, "on_each_pair's_order": {"agree": 2, "disagree": 0, "too_close_to_tell": 1}, "mean_difference": -0.1, "mean_absolute_difference_as_percent_of_the_mean_size": 4.4, "mean_absolute_difference_in_changes_between_members_as_percent_of_their_mean_size": 29.0}, "LDA against r²SCAN+rVV10": {"on_each_member's_sign": {"agree": 3, "disagree": 0}, "on_each_pair's_order": {"agree": 2, "disagree": 0, "too_close_to_tell": 1}, "mean_difference": -4.5, "mean_absolute_difference_as_percent_of_the_mean_size": 54.2, "mean_absolute_difference_in_changes_between_members_as_percent_of_their_mean_size": 61.3}}}, {"quantity": "the permittivity between fields of ±1 MV/cm normal to the layers", "methods_and_checks": ["DFT in VASP at 0 K, in small ordered cells, from structures that the learned potential PET-MAD proposed. Each functional has its own relaxations. Of the checks against measurements that bear on such cells, r²SCAN+rVV10 passed none and missed 1, as the members' records say. None was of a superlattice."], "members": [{"member": "(001)", "note": "The field switches it in every functional. Its own record lists a doubt.", "r²SCAN+rVV10": 265.0, "PBEsol": 262.0, "LDA": 233.0}, {"member": "(110)", "note": "The field switches it in the LDA. Its own record lists a doubt.", "r²SCAN+rVV10": 70.4, "PBEsol": 74.7, "LDA": 311.0}, {"member": "(111)", "note": "The field switches it in the LDA. Its own record lists a doubt.", "r²SCAN+rVV10": 65.5, "PBEsol": 68.4, "LDA": 330.0}], "agreement": {"margin": 7.0, "all methods": {"on_each_member's_sign": {"agree": 3, "disagree": 0}, "on_each_pair's_order": {"agree": 0, "disagree": 2, "too_close_to_tell": 1}}, "PBEsol against r²SCAN+rVV10": {"on_each_member's_sign": {"agree": 3, "disagree": 0}, "on_each_pair's_order": {"agree": 2, "disagree": 0, "too_close_to_tell": 1}, "mean_difference": 1.4, "mean_absolute_difference_as_percent_of_the_mean_size": 2.5, "mean_absolute_difference_in_changes_between_members_as_percent_of_their_mean_size": 3.7}, "LDA against r²SCAN+rVV10": {"on_each_member's_sign": {"agree": 3, "disagree": 0}, "on_each_pair's_order": {"agree": 0, "disagree": 2, "too_close_to_tell": 1}, "mean_difference": 158.0, "mean_absolute_difference_as_percent_of_the_mean_size": 134.0, "mean_absolute_difference_in_changes_between_members_as_percent_of_their_mean_size": 148.6}}}, {"quantity": "the gap, in eV", "methods_and_checks": ["DFT in VASP at 0 K, in small ordered cells, from structures that the learned potential PET-MAD proposed. Each functional has its own relaxations, but for the hybrids and any G₀W₀, which are on the r²SCAN+rVV10 structures. Of the checks against measurements that bear on such cells, HSE06 passed 1 and missed none, as the members' records say. None was of a superlattice."], "members": [{"member": "(001)", "note": "Its own record lists a doubt.", "r²SCAN+rVV10": 2.52, "PBEsol": 2.11, "LDA": 1.95, "HSE06": 3.63, "dielectric-dependent hybrid": 3.59}, {"member": "(110)", "note": "Its own record lists a doubt.", "r²SCAN+rVV10": 2.45, "PBEsol": 2.06, "LDA": 1.92, "HSE06": 3.56, "dielectric-dependent hybrid": 3.52}, {"member": "(111)", "note": "Its own record lists a doubt.", "r²SCAN+rVV10": 2.52, "PBEsol": 2.14, "LDA": 1.96, "HSE06": 3.63, "dielectric-dependent hybrid": 3.6}], "agreement": {"margin": 0.02, "all methods": {"on_each_member's_sign": {"agree": 3, "disagree": 0}, "on_each_pair's_order": {"agree": 2, "disagree": 0, "too_close_to_tell": 1}}, "PBEsol against r²SCAN+rVV10": {"on_each_member's_sign": {"agree": 3, "disagree": 0}, "on_each_pair's_order": {"agree": 2, "disagree": 0, "too_close_to_tell": 1}, "mean_difference": -0.393, "mean_absolute_difference_as_percent_of_the_mean_size": 15.8, "mean_absolute_difference_in_changes_between_members_as_percent_of_their_mean_size": 42.9}, "LDA against r²SCAN+rVV10": {"on_each_member's_sign": {"agree": 3, "disagree": 0}, "on_each_pair's_order": {"agree": 2, "disagree": 0, "too_close_to_tell": 1}, "mean_difference": -0.553, "mean_absolute_difference_as_percent_of_the_mean_size": 22.2, "mean_absolute_difference_in_changes_between_members_as_percent_of_their_mean_size": 57.1}, "HSE06 against r²SCAN+rVV10": {"on_each_member's_sign": {"agree": 3, "disagree": 0}, "on_each_pair's_order": {"agree": 2, "disagree": 0, "too_close_to_tell": 1}, "mean_difference": 1.11, "mean_absolute_difference_as_percent_of_the_mean_size": 44.5, "mean_absolute_difference_in_changes_between_members_as_percent_of_their_mean_size": 0.0}, "dielectric-dependent hybrid against r²SCAN+rVV10": {"on_each_member's_sign": {"agree": 3, "disagree": 0}, "on_each_pair's_order": {"agree": 2, "disagree": 0, "too_close_to_tell": 1}, "mean_difference": 1.07, "mean_absolute_difference_as_percent_of_the_mean_size": 43.0, "mean_absolute_difference_in_changes_between_members_as_percent_of_their_mean_size": 14.3}}}]}